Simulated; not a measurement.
{"material": "Tm on GaP(110)", "family": "semiconductors under one contact", "design": {"semiconductor": "GaP", "face": "(110)", "contact": "Tm"}, "name": "Tm on GaP(110)", "semiconductor": "GaP", "semiconductor_face": "(110)", "contact": "Tm", "contact_structure": "hcp", "contact_space_group": "P6_3/mmc", "spin": "none, so any magnetic order is left out", "terminating_element": null, "segregated_element": null, "method": "Periodic cells of alternating semiconductor and contact, each with two interfaces and its own orientation of the contact, which takes the strain. The learned potential PET-MAD chose each cell's endings and arrangement. Our DFT code then relaxed all but the semiconductor's middle in r²SCAN (PAW, 480 eV). A barrier joins r²SCAN's Fermi level to the bulk's HSE06 band edges through the electrostatic potential in that middle, with spin–orbit coupling in the valence edge. It and the interface energy are means of the cell's two interfaces. The interface energy is against the bulk semiconductor and the strained contact, whose strain energy is the learned potential's, at the chemical potentials given, which are in the middle of any range that is left free, and against the pure element for any added atoms. That with no reservoir has each cell at the potentials that favour it least, of those that the two crystals allow. A relaxation has settled once its forces are under 0.12 eV/Å and the next step promises under 0.03 eV, or once they are under 0.35 eV/Å and two steps have gained under 0.03 eV.", "check_against_measurements": {"summary": "The calculated electron barriers were compared with 84 published values, for cleanly laid metals and a few silicides on 16 semiconductors, and their difference between two semiconductors under one contact was 0.42 eV off (root mean square), or 0.38 eV without two partly finished cases. Diamond, SiC, GaN and ZnO were then set aside, as their barriers had been 0.6 to 1.2 eV off in separate checks of changing the contact, and on the other eleven it was 0.30 eV off, against 0.58 eV for predicting none, with barriers that were 0.16 eV too low on average, and nearly 0.4 eV on ZnS, ZnTe and CdTe. The difference between two contacts on one III–V crystal was worse than predicting none, and so was that between two nitrides or other such compounds on Si or Ge. On Ge, counting a later comparison, six of the seven contacts that were calculated under 0.35 eV measure 0.49 to 0.60. The ordered alloys, InAs, GaSb, AlSb, AlP, BP, BAs, BeTe, CdSe, the polar faces of CdS, compound contacts on any of these but Si and Ge, hole barriers, interface energies and the effect of changing the face are unchecked.", "properties": {"electron barrier": {"bar": "missed, with an error in a change of 0.42 eV, against a bar of 0.40 and 1.50 for predicting no change, once two partly finished cases are counted", "least_change_taken_as_resolved": "0.45 eV"}}, "failed": {"a barrier's change between two contacts on one III–V crystal": "an error in a change of 0.22 eV, against a bar of 0.40 and 0.17 for predicting no change", "a barrier's change between two nitrides or other such compounds on Si or Ge": "an error in a change of 0.36 eV, against a bar of 0.40 and 0.26 for predicting no change"}}, "known_limit": "Where our DFT code holds a lanthanide's 4f shell in the core, it uses pslibrary's PAW files with an added f projector. That projector was set by agreement with VASP, so a repeat in VASP isn't wholly independent.", "notes": ["the 4f electrons of Tm are held in the core, as for a trivalent atom", "every interface is clean and at 0 K; the search lets the outer 3 to 4 Å of each crystal mix, which for a reactive metal can take up most or all of the contact, as that may be only 11 Å thick", "the search is short and can miss the lowest arrangement, and the barriers have no image lowering or band bending", "the k-mesh is shifted to leave out the zone's centre, so states at a band's very edge aren't sampled; a negative barrier means that the Fermi level lies in the band, and its size is rough", "VASP supplied the band edges' small steps from the k-mesh to the true extrema, and the spin–orbit shift", "the learned potential was given Y in place of Tm"], "caution": "Some of these results are doubtful; see the notes after them.", "electron_barrier_eV": 1.01, "hole_barrier_eV": 1.22, "hse06_band_gap_eV": 2.23, "interface_energy_J_per_m2": -2.66, "interface_energy_with_no_reservoir_J_per_m2": -2.46, "values_are": "means over the cells", "cells_without_a_result": 0, "barrier_standard_error_eV": 0.31, "barrier_standard_error_is": "from the difference between a cell's two interfaces", "chemical_potentials_against_the_elements_eV": {"Ga": -0.53, "P": -0.53, "Tm": 0.0}, "cells": [{"contact_face": "(0001)", "contact_strains_percent": [2.5, -6.6], "area_angstrom2": 105.0, "formula": "Ga60P65Tm51", "electron_barrier_eV": 1.01, "hole_barrier_eV": 1.22, "interface_energy_J_per_m2": -2.66, "rough_electron_barriers_at_the_semiconductors_upper_and_lower_faces_from_the_field_in_its_middle_eV": [0.7, 1.32], "depth_of_the_deepest_atom_whose_bonding_differs_from_the_bulks_angstrom": 3.9, "k_mesh": [4, 2, 1], "largest_force_eV_per_angstrom": 0.093, "relaxation_settled": true, "thickest_mixed_layer_angstrom": 5.2, "contact_atoms": 51, "contact_atoms_over_3.6_angstrom_from_the_semiconductors": 10, "structure_from_the_learned_potential": {"lattice_angstrom": [[-7.707, 5.45, 0.0], [-3.854, -10.9, 0.0], [-0.699, -2.627, 38.603]], "species": ["Tm", "Tm", "Tm", "Tm", "Tm", "Tm", "Tm", "Tm", "Tm", "Tm", "P", "P", "P", "P", "P", "P", "P", "Tm", "Tm", "Tm", "Tm", "Tm", "Tm", "Tm", "Ga", "Ga", "Ga", "Ga", "Tm", "P", "Ga", "P", "Ga", "Tm", "P", "Tm", "Ga", "Ga", "Ga", "Ga", "P", "Ga", "P", "P", "P", "P", "Ga", "P", "Ga", "P", "Ga", "P", "Ga", "P", "Ga", "P", "Ga", "P", "Ga", "P", "Ga", "P", "Ga", "P", "Ga", "P", "Ga", "P", "Ga", "P", "Ga", "P", "Ga", "P", "Ga", "P", "Ga", "P", "Ga", "P", "Ga", "P", "Ga", "P", "Ga", "P", "Ga", "P", "Ga", "P", "Ga", "P", "Ga", "P", "Ga", "P", "Ga", "P", "Ga", "P", "Ga", "P", "Ga", "P", "Ga", "P", "Ga", "P", "Ga", "P", "Ga", "P", "Ga", "P", "Ga", "P", "P", "P", "P", "P", "Ga", "Ga", "Ga", "Ga", "Ga", "P", "Ga", "Ga", "Ga", "P", "Ga", "Tm", "P", "P", "Tm", "Tm", "Tm", "P", "Ga", "P", "P", "Tm", "Ga", "Tm", "Tm", "P", "P", "P", "Tm", "Tm", "Tm", "Tm", "Tm", "Ga", "Ga", "P", "Ga", "Tm", "Tm", "Tm", "Tm", "Tm", "Tm", "Tm", "Tm", "Tm", "Tm", "Tm", "Tm", "Tm", "Tm", "Tm", "Tm", "Tm", "Tm", "Tm"], "cartesian_positions_angstrom": [[-8.249, -2.789, -16.03], [-4.068, -7.608, -16.14], [-4.118, -3.785, -15.843], [-5.642, -0.874, -16.018], [-10.443, -5.182, -16.082], [-5.959, 2.521, -15.647], [-8.863, 0.421, -15.332], [-1.406, -1.631, -14.957], [-2.951, 1.096, -15.328], [-6.944, -6.162, -15.264], [-8.573, -4.537, -13.98], [-4.414, -5.808, -13.879], [-3.918, -1.58, -13.75], [-4.143, 2.759, -13.541], [-7.616, -1.268, -13.671], [-4.449, -9.872, -13.746], [-7.933, 2.371, -12.987], [-6.147, -3.496, -13.015], [-10.05, -2.467, -12.974], [-5.758, 0.567, -12.794], [-2.796, -4.058, -12.32], [-9.971, -6.335, -12.535], [-5.725, -7.656, -12.086], [-2.051, -0.446, -11.739], [-7.411, -2.018, -10.987], [-4.748, 2.766, -10.519], [-10.151, -3.387, -10.26], [-5.019, -3.756, -10.144], [-7.726, 2.396, -10.084], [-2.865, -2.528, -10.043], [-2.995, -6.216, -10.128], [-2.676, 1.561, -9.916], [-7.208, 5.23, -9.889], [-7.736, -4.915, -9.739], [-8.106, -0.299, -9.498], [-5.02, -0.181, -9.496], [-5.83, -8.153, -7.866], [-5.674, -2.893, -7.761], [-9.643, -2.899, -7.782], [-5.659, 2.642, -7.838], [-3.782, -6.855, -7.868], [-2.021, -2.506, -7.678], [-7.62, 4.125, -7.756], [-7.686, -1.448, -7.651], [-7.709, -6.728, -7.71], [-3.939, -1.305, -7.378], [-3.872, 0.125, -5.615], [-5.79, -4.132, -5.776], [-7.71, -5.48, -5.752], [-5.796, 1.421, -5.789], [-0.008, 0.016, -5.767], [-1.925, -4.078, -5.874], [-3.84, -5.495, -5.864], [-5.765, -9.488, -5.854], [-7.7, 0.035, -5.764], [-9.625, -4.115, -5.772], [-5.781, -8.175, -3.854], [-3.854, -1.362, -3.854], [-5.781, -2.725, -3.854], [-7.708, -6.812, -3.854], [-9.634, -2.725, -3.854], [-7.708, 4.088, -3.854], [-1.927, -2.725, -3.854], [-3.854, -6.812, -3.854], [-5.781, 2.725, -3.854], [-7.708, -1.362, -3.854], [-3.854, -5.45, -1.927], [-5.781, -9.538, -1.927], [-3.854, 0.0, -1.927], [-5.781, -4.088, -1.927], [-7.708, 0.0, -1.927], [-9.634, -4.088, -1.927], [-3.854, -10.9, -1.927], [-1.927, -4.088, -1.927], [-7.708, -5.45, -1.927], [-5.781, 1.362, -1.927], [-1.927, -2.725, 0.0], [-3.854, -6.812, 0.0], [-5.781, -8.175, 0.0], [-3.854, -1.362, 0.0], [-5.781, 2.725, 0.0], [-7.708, -1.362, 0.0], [-9.634, -2.725, 0.0], [-7.708, 4.088, 0.0], [-5.781, -2.725, 0.0], [-7.708, -6.812, 0.0], [-3.854, -10.9, 1.927], [-1.927, -4.088, 1.927], [-3.854, -5.45, 1.927], [-5.781, -9.538, 1.927], [-7.708, -5.45, 1.927], [-5.781, 1.362, 1.927], [-7.708, 0.0, 1.927], [-9.634, -4.088, 1.927], [-3.854, 0.0, 1.927], [-5.781, -4.088, 1.927], [-9.634, -2.725, 3.854], [-7.708, 4.088, 3.854], [-1.927, -2.725, 3.854], [-3.854, -6.812, 3.854], [-5.781, -2.725, 3.854], [-7.708, -6.812, 3.854], [-5.781, 2.725, 3.854], [-7.708, -1.362, 3.854], [-5.781, -8.175, 3.854], [-3.854, -1.362, 3.854], [-7.758, -0.027, 5.786], [-9.573, -4.098, 5.823], [-3.825, -10.843, 5.694], [-1.945, -4.06, 5.804], [-3.866, -0.007, 5.798], [-5.782, -4.098, 5.804], [-7.671, -5.525, 5.802], [-5.83, 1.335, 5.752], [-3.846, -5.429, 5.751], [-5.771, -9.537, 5.752], [-3.793, -6.762, 7.701], [-7.661, -7.056, 7.714], [-7.705, -1.348, 7.824], [-7.816, 4.224, 7.673], [-2.035, -2.583, 7.643], [-5.776, -2.742, 7.72], [-9.642, -2.76, 7.769], [-5.991, 2.572, 7.702], [-5.568, -8.309, 7.746], [-3.947, -1.197, 7.895], [-4.46, -10.153, 9.166], [-7.186, 0.397, 9.443], [-7.735, -5.664, 9.604], [-9.744, -4.277, 9.705], [-3.649, -5.419, 9.639], [-4.03, 1.333, 9.678], [-1.762, -3.844, 9.668], [-5.794, -4.122, 9.71], [-7.197, 3.367, 10.29], [-3.904, -2.187, 10.722], [-7.951, -2.451, 10.92], [-1.885, 0.14, 11.056], [-6.022, -0.235, 11.513], [-8.077, -7.186, 11.416], [-2.969, -6.709, 11.551], [-10.372, -4.87, 12.468], [-4.734, -5.088, 12.483], [-5.47, -8.092, 12.155], [-8.806, 1.121, 12.476], [-8.289, -3.469, 13.618], [-7.557, 3.532, 12.993], [-3.503, -3.124, 13.405], [-5.318, 1.95, 13.309], [-2.24, -0.605, 13.7], [-6.042, -1.893, 14.061], [-10.039, -1.396, 14.239], [-7.155, -5.912, 14.076], [-4.588, -4.752, 15.078], [-4.3, -9.248, 14.658], [-7.543, 0.469, 15.02], [-2.929, 2.122, 14.991], [-7.368, 3.351, 15.758], [-3.028, -2.848, 16.55], [-5.058, 0.303, 16.594], [-4.68, -7.061, 16.742], [-9.678, -4.106, 16.332], [-6.4, -3.838, 17.18], [-1.592, 0.446, 17.249], [-8.751, -0.576, 17.366], [-8.109, -7.296, 17.185], [-5.623, -1.366, 19.667], [-2.077, -1.854, 20.024], [-6.879, 1.926, 19.051], [-4.144, -4.567, 19.636], [-8.979, -0.024, 20.697], [-6.934, -6.168, 20.07], [-4.05, -8.09, 19.866], [-8.481, -3.184, 19.79], [-3.581, 1.354, 20.014], [-10.512, -5.808, 19.432]]}, "structure_relaxed_in_r2scan": {"lattice_angstrom": [[-7.707, 5.45, 0.0], [-3.854, -10.9, 0.0], [-0.584, -2.594, 37.541]], "species": ["Tm", "Tm", "Tm", "Tm", "Tm", "Tm", "Tm", "Tm", "Tm", "Tm", "P", "P", "P", "P", "P", "P", "P", "Tm", "Tm", "Tm", "Tm", "Tm", "Tm", "Tm", "Ga", "Ga", "Ga", "Ga", "Tm", "P", "Ga", "P", "Ga", "Tm", "P", "Tm", "Ga", "Ga", "Ga", "Ga", "P", "Ga", "P", "P", "P", "P", "Ga", "P", "Ga", "P", "Ga", "P", "Ga", "P", "Ga", "P", "Ga", "P", "Ga", "P", "Ga", "P", "Ga", "P", "Ga", "P", "Ga", "P", "Ga", "P", "Ga", "P", "Ga", "P", "Ga", "P", "Ga", "P", "Ga", "P", "Ga", "P", "Ga", "P", "Ga", "P", "Ga", "P", "Ga", "P", "Ga", "P", "Ga", "P", "Ga", "P", "Ga", "P", "Ga", "P", "Ga", "P", "Ga", "P", "Ga", "P", "Ga", "P", "Ga", "P", "Ga", "P", "Ga", "P", "Ga", "P", "P", "P", "P", "P", "Ga", "Ga", "Ga", "Ga", "Ga", "P", "Ga", "Ga", "Ga", "P", "Ga", "Tm", "P", "P", "Tm", "Tm", "Tm", "P", "Ga", "P", "P", "Tm", "Ga", "Tm", "Tm", "P", "P", "P", "Tm", "Tm", "Tm", "Tm", "Tm", "Ga", "Ga", "P", "Ga", "Tm", "Tm", "Tm", "Tm", "Tm", "Tm", "Tm", "Tm", "Tm", "Tm", "Tm", "Tm", "Tm", "Tm", "Tm", "Tm", "Tm", "Tm", "Tm"], "cartesian_positions_angstrom": [[-8.24, -2.799, -15.606], [-4.038, -7.66, -15.737], [-3.987, -3.985, -15.508], [-5.529, -1.0, -15.779], [-10.436, -5.114, -15.502], [-5.884, 2.507, -15.454], [-8.564, 0.454, -15.218], [-1.366, -1.777, -14.947], [-2.888, 1.047, -14.998], [-6.969, -6.163, -14.908], [-8.476, -4.554, -13.509], [-4.567, -5.91, -13.543], [-3.826, -1.702, -13.565], [-4.128, 2.72, -13.303], [-7.574, -1.242, -13.397], [-4.458, -9.899, -13.348], [-7.872, 2.331, -12.905], [-6.05, -3.452, -12.855], [-9.982, -2.501, -12.667], [-5.68, 0.566, -12.624], [-2.675, -4.17, -12.322], [-10.047, -6.404, -12.374], [-5.69, -7.832, -11.839], [-2.188, -0.612, -11.568], [-7.037, -1.774, -10.903], [-4.722, 2.85, -10.515], [-10.412, -3.513, -10.098], [-5.052, -3.705, -10.082], [-7.676, 2.379, -10.08], [-2.705, -2.929, -9.992], [-2.938, -6.258, -10.088], [-2.861, 1.444, -9.831], [-7.58, 5.269, -9.791], [-7.868, -4.794, -9.979], [-8.136, -0.289, -9.395], [-5.286, 0.127, -9.15], [-5.905, -8.124, -7.874], [-5.671, -2.882, -7.736], [-9.644, -2.948, -7.77], [-5.697, 2.777, -7.809], [-3.808, -6.875, -7.868], [-2.009, -2.6, -7.672], [-7.691, 4.101, -7.718], [-7.69, -1.474, -7.609], [-7.726, -6.585, -7.815], [-3.9, -1.329, -7.46], [-3.865, 0.088, -5.67], [-5.786, -4.124, -5.752], [-7.704, -5.471, -5.774], [-5.787, 1.422, -5.804], [-0.033, 0.031, -5.768], [-1.945, -4.106, -5.837], [-3.863, -5.512, -5.87], [-5.791, -9.467, -5.85], [-7.702, 0.028, -5.77], [-9.635, -4.127, -5.742], [-5.781, -8.175, -3.854], [-3.854, -1.362, -3.854], [-5.781, -2.725, -3.854], [-7.708, -6.812, -3.854], [-9.634, -2.725, -3.854], [-7.708, 4.088, -3.854], [-1.927, -2.725, -3.854], [-3.854, -6.812, -3.854], [-5.781, 2.725, -3.854], [-7.708, -1.362, -3.854], [-3.854, -5.45, -1.927], [-5.781, -9.538, -1.927], [-3.854, 0.0, -1.927], [-5.781, -4.088, -1.927], [-7.708, 0.0, -1.927], [-9.634, -4.088, -1.927], [-3.854, -10.9, -1.927], [-1.927, -4.088, -1.927], [-7.708, -5.45, -1.927], [-5.781, 1.362, -1.927], [-1.927, -2.725, 0.0], [-3.854, -6.812, 0.0], [-5.781, -8.175, 0.0], [-3.854, -1.362, 0.0], [-5.781, 2.725, 0.0], [-7.708, -1.362, 0.0], [-9.634, -2.725, 0.0], [-7.708, 4.088, 0.0], [-5.781, -2.725, 0.0], [-7.708, -6.812, 0.0], [-3.854, -10.9, 1.927], [-1.927, -4.088, 1.927], [-3.854, -5.45, 1.927], [-5.781, -9.538, 1.927], [-7.708, -5.45, 1.927], [-5.781, 1.362, 1.927], [-7.708, 0.0, 1.927], [-9.634, -4.088, 1.927], [-3.854, 0.0, 1.927], [-5.781, -4.088, 1.927], [-9.634, -2.725, 3.854], [-7.708, 4.088, 3.854], [-1.927, -2.725, 3.854], [-3.854, -6.812, 3.854], [-5.781, -2.725, 3.854], [-7.708, -6.812, 3.854], [-5.781, 2.725, 3.854], [-7.708, -1.362, 3.854], [-5.781, -8.175, 3.854], [-3.854, -1.362, 3.854], [-7.781, -0.011, 5.806], [-9.625, -4.079, 5.842], [-3.882, -10.805, 5.663], [-1.985, -4.06, 5.806], [-3.933, 0.005, 5.808], [-5.818, -4.096, 5.786], [-7.723, -5.505, 5.808], [-5.873, 1.394, 5.82], [-3.883, -5.454, 5.786], [-5.836, -9.523, 5.736], [-3.877, -6.808, 7.734], [-7.755, -6.965, 7.722], [-7.796, -1.35, 7.826], [-7.909, 4.28, 7.624], [-2.104, -2.569, 7.644], [-5.852, -2.714, 7.698], [-9.71, -2.814, 7.874], [-6.026, 2.693, 7.827], [-5.739, -8.285, 7.748], [-4.021, -1.196, 7.882], [-4.61, -10.143, 9.096], [-7.346, 0.372, 9.482], [-7.743, -5.669, 9.684], [-9.871, -4.438, 9.854], [-3.755, -5.411, 9.649], [-4.233, 1.193, 9.7], [-1.854, -3.92, 9.647], [-5.836, -4.107, 9.63], [-7.768, 3.434, 10.231], [-3.95, -2.329, 10.757], [-7.887, -2.555, 10.825], [-2.119, -0.113, 10.872], [-6.076, -0.285, 11.465], [-7.628, -7.337, 11.387], [-2.652, -6.831, 11.268], [-9.737, -5.412, 12.477], [-4.219, -5.389, 12.436], [-5.082, -8.474, 11.748], [-8.84, 1.013, 12.799], [-7.85, -3.681, 13.494], [-7.444, 3.331, 12.841], [-3.555, -2.97, 13.427], [-5.123, 1.919, 13.161], [-1.99, -0.729, 13.512], [-6.014, -1.727, 13.938], [-9.931, -1.965, 13.778], [-6.608, -6.092, 13.762], [-3.457, -5.058, 14.946], [-3.989, -9.574, 14.301], [-6.939, 0.668, 14.945], [-2.536, 1.998, 14.634], [-7.186, 3.365, 15.564], [-2.946, -2.608, 16.307], [-4.586, 0.349, 16.26], [-4.508, -7.242, 16.345], [-9.389, -4.322, 15.997], [-6.076, -4.135, 16.648], [-1.235, 0.414, 16.938], [-8.74, -0.42, 16.596], [-7.856, -7.333, 16.674], [-5.382, -1.562, 18.952], [-1.807, -2.037, 19.527], [-6.516, 1.843, 18.727], [-3.908, -4.692, 19.099], [-8.704, -0.215, 19.833], [-6.719, -6.273, 19.507], [-3.782, -8.186, 19.353], [-8.295, -3.3, 19.097], [-3.284, 1.16, 19.469], [-10.283, -5.924, 18.932]]}}], "notes_on_the_results": {"notes": ["in cell 1 the two interfaces together are rich in the semiconductor's anions, as the search could choose among a face's endings and add atoms; a real contact with fewer to draw on could have another barrier", "in its cell the two crystals have mixed, so the interface isn't abrupt: the barrier there is that of the mixed layer found, and not of the contact's own crystal and face, and the interface energy includes the heat of that reaction, as far as this thin cell and short search let it go", "the search could add or remove atoms at the chemical potentials given, as if from a reservoir, and the interface energy includes what that gained; had the two crystals been their only source, with pure elements left over, the same cells would give −2.46 J/m², or less if those elements reacted in turn", "in cell 1 the thin contact has sheared, changed its structure or lost its order, as most atoms in its middle have left its crystal's sites, and the interface energy includes what that gained", "the learned potential has this contact's own cell up to 4% from r²SCAN's, so its choice of cells, and the strain energy that the interface energy rests on, are less sure"]}, "run_times": ["structure search with the learned potential PET-MAD, 2 runs (176 to 179 atoms): 801 to 822 s each on 16 vCPUs (AMD EPYC).", "r²SCAN relaxation in our DFT code (176 atoms): 1,116 s on 16 vCPUs (AMD EPYC).", "r²SCAN single point in our DFT code (176 atoms): 715 s on 60 vCPUs (Intel Xeon)."]}